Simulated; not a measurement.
{"formula": "Cs2W3O9(TeO3)", "space_group": "P6_3", "property": "the elastic constants, and the bulk, shear and Young's moduli, in HSE06", "method": {"name": "small strains in HSE06, starting from the crystal as relaxed in HSE06", "program": "dft", "run_in": "HSE06", "as_run": ["The DFT code strained the relaxed crystal in HSE06. Its stresses are corrected for a coarse k-mesh by runs of r²SCAN."], "by_quantity": ["bulk modulus: HSE06, Hill's mean"], "in_general": "The crystal is relaxed in HSE06, with D3 dispersion if its ground state is in HSE06+D3 or has layers, chains or molecules, and strained slightly along each independent direction, in its magnetic order. Each cell's atoms are relaxed on a coarse k-mesh, and r²SCAN's change of stress on a fine one corrects for that, except in magnetic, correlated or nearly gapless insulators. The moduli are Hill's means at 0 K. The DFT code relaxes the crystal and each strained cell's atoms, and gives the stresses. Our own scripts combine them and fit the constants."}, "notes": ["The DFT code strained the relaxed crystal in HSE06. Its stresses are corrected for a coarse k-mesh by runs of r²SCAN."], "caution": "Some of these results are doubtful; see the notes after them.", "structure": {"cell": {"a": 7.324, "c": 12.792}, "sites": [["Cs", "2b", "1/3", "2/3", 0], ["Cs", "2b", "1/3", "2/3", 0.3676], ["W", "6c", 0.1466, 0.338, 0.6699], ["Te", "2a", 0, 0, 0.4394], ["O", "6c", 0.0903, 0.5483, 0.6344], ["O", "6c", 0.1212, 0.2471, 0.1765], ["O", "6c", 0.1287, 0.8675, 0.5081], ["O", "6c", 0.1903, 0.3844, 0.8026]], "relaxed_in": "HSE06", "starting_structure": "a measured one from the Crystallography Open Database"}, "values": {"bulk_modulus_in_HSE06_in_GPa": 51, "shear_modulus_in_HSE06_in_GPa": 26, "Young's_modulus_in_HSE06_in_GPa": 66}, "notes_on_the_results": {"notes": ["Elastic constants in GPa (atoms relaxed under strains of about 1%, x along a and y in the plane of a and b): C₁₁ = 150, C₁₂ = 64.7, C₁₃ = 24.9, C₃₃ = 41.3, C₄₄ = 14.8.", "A polycrystal, by Hill's mean: bulk modulus 50.9 GPa, shear modulus 25.5 GPa, Young's modulus 65.6 GPa, Poisson's ratio 0.29. The crystal is so anisotropic that the mean is only a rough guide, since Reuss's and Voigt's bounds put the bulk modulus between 38.6 and 63.3 GPa and the shear modulus between 21.5 and 29.5 GPa.", "Held at the hybrid's lattice and not its own, and with its atoms relaxed, r²SCAN gives a bulk modulus of 52.6 GPa and a shear modulus of 27.5 GPa."]}, "run_times": {"this_calculation": ["r²SCAN relaxation in a fixed cell for the elastic constants, 5 runs (36 atoms, 48 k-points): from 30 s (7 steps) to 3.1 min (8 steps) on 16 vCPUs, summing to 8.3 min.", "HSE06 relaxation in a fixed cell for the elastic constants, 4 runs (36 atoms, 4 k-points, 6 steps): 24 to 61 s each on 16 vCPUs, summing to 2.5 min.", "r²SCAN single point for the elastic constants, 6 runs (36 atoms): from 16 s (4 k-points) to 60 s (48 k-points) on 4 vCPUs (Intel Xeon), summing to 3.4 min.", "r²SCAN single point for the elastic constants, 2 runs (36 atoms, 48 k-points): 39 s each on 16 vCPUs (Intel Xeon).", "Together these used 3.5 vCPU-hours."]}}